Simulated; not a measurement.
{"formula": "Na3SbS3", "space_group": "P2_13", "property": "band gap under pressure", "method": {"name": "r²SCAN, from cells of slightly less and more volume with the shape and atoms relaxed, at 0 K", "program": "dft", "known_error": "In our tests of r²SCAN on nine mostly stiff crystals without moments, the gap's dE/d ln V was on average 1.0 eV from the measured one and its dE/dP 7 meV per GPa, though a soft crystal's error per GPa can be many times that."}, "notes": ["The slopes leave out spin–orbit coupling, which can change them.", "The remaining notes are on the crystal's structure and ground state.", "A real form can lie above another if it is made at high pressure or temperature. DFT can also misrank two forms, as r²SCAN puts rutile above anatase, and hcp Co above bcc.", "The gap in r²SCAN is typically 20 to 30% too narrow, by our tests."], "caution": "Some of these results are doubtful; see the notes after them.", "values": {"gap_slope_with_pressure_meV_per_GPa": -22.6, "gap_slope_with_log_volume_eV": 0.57, "least_direct_gap_slope_with_log_volume_eV": 0.91, "hydrostatic_bulk_modulus_GPa": 25.1}, "structure": {"cell": {"a": 8.661}, "sites": [["Na", "4a", 0.0603, 0.0603, 0.0603], ["Na", "4a", 0.5691, 0.5691, 0.5691], ["Na", "4a", 0.8261, 0.8261, 0.8261], ["Sb", "4a", 0.2843, 0.2843, 0.2843], ["S", "12b", 0.0146, 0.2496, 0.3574]], "relaxed_in": "r²SCAN", "starting_structure": "a calculated one from the Materials Project"}, "ground_state": {"method": "r²SCAN", "program": "dft", "energy_above_hull_meV_per_atom": 8, "band_gap_eV": 2.78, "band_gap_with_spin_orbit_eV": 2.75, "magnetic_order": "none"}, "notes_on_the_results": {"notes": ["With 2% less and more volume (steps of 0.02 in ln V), and the shape and atoms relaxed, the pressure changes by +0.52 and −0.48 GPa, which is a bulk modulus of 25.1 GPa.", "The r²SCAN gap changes by −12 meV when squeezed and by +10 meV when stretched, so dE/d ln V is 0.57 eV and dE/dP is −22.6 meV per GPa.", "The least direct gap changes by −19 meV when squeezed and by +17 meV when stretched, so its dE/d ln V is 0.91 eV and its dE/dP is −36.4 meV per GPa.", "A slope of under 1 eV in the volume is within the method's error, so even its sign is unsure.", "The remaining notes are on the crystal's structure and ground state.", "The crystal lies 8 meV per atom above another structure of this formula, one built by analogy with a form of Na₃SbO₃, in space group I-43m."]}, "run_times": {"this_property": ["r²SCAN relaxation in a fixed cell, 3 runs (28 atoms, 54 k-points): from 29 s (4 steps) to 38 s (5 steps) on 16 vCPUs (AMD EPYC), summing to 1.7 min.", "r²SCAN single point with band energies, 3 runs (28 atoms, 3×3×3 k-mesh, bands at 9 k-points): 11 to 12 s each on 16 vCPUs (AMD EPYC), summing to 34 s.", "Together these used 37 vCPU-minutes."]}}